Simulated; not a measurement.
{"formula": "Tl2SnS3", "space_group": "C2/m", "property": "relaxed structure and ground state", "method": {"name": "r²SCAN", "program": "ABINIT 10.8.3", "in_general": "The crystal is relaxed with density functional theory in ABINIT, a plane-wave PAW code, using r²SCAN, a meta-GGA functional, with spin. DFT starts from a learned potential's guess (PET-MAD or PET-OMat) where that lies near the starting structure, and from the starting structure too where the guess goes far. A few collinear magnetic orders are tried wherever a moment survives, and the relaxation keeps the starting symmetry unless such an order lowers it. All this is at 0 K, for perfectly ordered crystals, without zero-point energy, spin–orbit coupling, a Hubbard U or long-range dispersion forces. ABINIT's PAW files are the JTH set, which was made with PBE.", "caveats": ["Spin–orbit coupling, which is left out, may narrow this gap. In our tests on 202 insulators with thallium, pooled over methods from PBE and r²SCAN to hybrids and G₀W₀, it took 0.15 eV off the gap in the median, and up to 1.0."]}, "structure": {"cell": {"a": 23.467, "b": 3.874, "c": 7.465, "beta": 91.72}, "sites": [["Tl", "4i", 0.0091, 0, 0.251], ["Tl", "4i", 0.1593, 0, 0.7653], ["Sn", "4i", 0.3511, 0, 0.7362], ["S", "4i", 0.2142, 0, 0.2681], ["S", "4i", 0.4115, 0, 0.4873], ["S", "4i", 0.4124, 0, 0.9947]], "relaxed_in": "r²SCAN", "starting_structure": "a measured one from the Crystallography Open Database", "before_relaxation": {"space_group": "C2/m", "cell": {"a": 23.052, "b": 3.837, "c": 7.386, "beta": 94.04}, "sites": [["Tl", "4i", 0.0059, 0, 0.2525], ["Tl", "4i", 0.1636, 0, 0.7875], ["Sn", "4i", 0.3509, 0, 0.7188], ["S", "4i", 0.2141, 0, 0.288], ["S", "4i", 0.4106, 0, 0.472], ["S", "4i", 0.413, 0, 0.9884]]}}, "values": {"volume_Å3_per_atom": 28.27, "density_g_per_cm3": 6.11, "formation_energy_eV_per_atom": -0.51, "band_gap_eV": 1.2, "least_direct_gap_eV": 1.2, "magnetic_order": "none"}, "measured": ["Measured at an unlisted temperature: a = 23.052 Å, b = 3.837 Å, c = 7.386 Å and β = 94.04° (Monatshefte für Chemie 115, 1133, 1984; COD 1540278). The relaxed volume is 4.1% larger. In the measured cell, the relaxed fractional coordinates put every atom within 0.19 Å of its measured place."], "notes_on_the_results": {"notes": ["Relaxed Tl₂SnS₃: space group C2/m, 12 atoms in the primitive cell, 28.27 Å³ per atom, 6.11 g/cm³", "Neighbours: Tl1 has 8 S (2 at 3.27, 2 at 3.29 and 4 at 3.51 Å) and 2 Tl at 3.75 and 3.76 Å [TlS₈ cube]. Tl2 has 6 S (2 at 3.14, 2 at 3.16 and 2 at 3.56 Å) [2 more S at 3.93 to 3.97 Å]. Sn has 4 S (2 at 2.37 and 2 at 2.47 Å) [SnS₄ tetrahedron, angles 103 to 112°]. S1 has 2 Sn at 2.47 Å (103° apart) and 2 Tl at 3.56 Å. S2 has 1 Sn at 2.37 Å and 6 Tl (2 at 3.14, 2 at 3.29 and 2 at 3.51 Å). S3 has 1 Sn at 2.37 Å and 6 Tl (2 at 3.16, 2 at 3.27 and 2 at 3.51 Å). The shortest Tl–Sn distance is 3.81 Å and Sn–Sn 3.87 Å.", "Formation energy: −0.510 eV per atom, from hcp Tl (space group P6_3/mmc), grey Sn (space group Fd-3m) and orthorhombic S₈ (space group Fddd).", "Magnetism: no moments survive from a start with parallel spins.", "Band gap (r²SCAN): 1.20 eV, direct, at Γ. Spin–orbit coupling, which is left out, may narrow this gap. In our tests on 202 insulators with thallium, pooled over methods from PBE and r²SCAN to hybrids and G₀W₀, it took 0.15 eV off the gap in the median, and up to 1.0."]}, "run_times": {"this_calculation": ["ABINIT, r²SCAN single point (12 atoms, 25 k-points, spin-polarised, light settings): 5.3 min on 16 vCPUs (Intel Xeon).", "The learned potential PET-OMat, finite-difference Hessian to precondition DFT's relaxation, 2 runs (12 atoms): 9 to 11 s each on 4 vCPUs (AMD EPYC).", "ABINIT, r²SCAN relaxation, 2 runs (12 atoms): 18 min (25 k-points, 6 steps) and 20 min (60 k-points, 3 steps) on 16 vCPUs (Intel Xeon).", "ABINIT, r²SCAN single point with band energies (12 atoms, 36 k-points, bands at 104 k-points): 8.3 min on 16 vCPUs (Intel Xeon).", "Together these used 14 vCPU-hours."]}}